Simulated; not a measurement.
{"series": "S on N in GaN", "what_changes": "the dopant's concentration, and with it the shape of its ordered array", "about": "These values are gathered from the members' own records, and the series may have further members that aren't given here. A pair of members is compared in the methods that have both. The methods disagree on it if two put it in opposite orders, each by more than any stated margin, and it's otherwise too close to tell if one is within that margin. Signs are counted likewise. A percentage is null where the mean size is within the margin. Agreement between methods doesn't show that they're right.", "quantities": [{"quantity": "free electrons for each dopant, with holes negative", "methods_and_checks": ["Plane-wave PAW calculations in VASP 6.6.1 (our patched build) of ordered supercells with the undoped lattice, on r²SCAN's structures (with rVV10 in a layered host), with no spin–orbit coupling. Our own script unfolds their bands onto the host's."], "members": [{"member": "1.39% of the N sites (6.1×10²⁰ cm⁻³)", "r²SCAN": 1.0, "TASK": 1.0, "LAK": 1.0}, {"member": "2.08% of the N sites (9.2×10²⁰ cm⁻³)", "HSE06": 1.0, "r²SCAN": 1.0, "TASK": 1.0, "LAK": 1.0}, {"member": "2.78% of the N sites (1.2×10²¹ cm⁻³)", "HSE06": 1.0, "r²SCAN": 1.0, "TASK": 1.0, "LAK": 1.0}, {"member": "6.25% of the N sites (2.7×10²¹ cm⁻³)", "note": "In HSE06, r²SCAN, TASK and LAK its carriers are neither clearly free nor clearly bound. In HSE06, r²SCAN, TASK and LAK a band edge isn't well defined."}], "agreement": {"margin": 0.15, "all methods": {"on_each_member's_sign": {"agree": 3, "disagree": 0}, "on_each_pair's_order": {"agree": 0, "disagree": 0, "too_close_to_tell": 3}}, "TASK against r²SCAN": {"on_each_member's_sign": {"agree": 3, "disagree": 0}, "on_each_pair's_order": {"agree": 0, "disagree": 0, "too_close_to_tell": 3}, "mean_difference": 0.0, "mean_absolute_difference_as_percent_of_the_mean_size": 0.0, "mean_absolute_difference_in_changes_between_members_as_percent_of_their_mean_size": null}, "LAK against r²SCAN": {"on_each_member's_sign": {"agree": 3, "disagree": 0}, "on_each_pair's_order": {"agree": 0, "disagree": 0, "too_close_to_tell": 3}, "mean_difference": 0.0, "mean_absolute_difference_as_percent_of_the_mean_size": 0.0, "mean_absolute_difference_in_changes_between_members_as_percent_of_their_mean_size": null}, "HSE06 against r²SCAN": {"on_each_member's_sign": {"agree": 2, "disagree": 0}, "on_each_pair's_order": {"agree": 0, "disagree": 0, "too_close_to_tell": 1}, "mean_difference": 0.0, "mean_absolute_difference_as_percent_of_the_mean_size": 0.0, "mean_absolute_difference_in_changes_between_members_as_percent_of_their_mean_size": null}}}, {"quantity": "the change in the gap between the host's band edges, at the undoped lattice, in eV", "methods_and_checks": ["Plane-wave PAW calculations in VASP 6.6.1 (our patched build) of ordered supercells with the undoped lattice, on r²SCAN's structures (with rVV10 in a layered host), with no spin–orbit coupling. Our own script unfolds their bands onto the host's. None of these functionals has the carriers' dynamical screening, which narrows a real doped crystal's gap, and only the hybrid has part of their exchange. The gap's narrowing by carriers missed our check: for Si in β-Ga₂O₃ and Zn in GaAs, HSE06 gave only about 12% of that inferred from measurements, and the meta-GGAs about 5%. For 11 isovalent dopants in tetrahedral hosts and In₂O₃, HSE06's change of gap, with the lattice free, always had the measured sign, and a median error of 0.02 eV, or 18% (15 to 34% in the meta-GGAs). It missed our check on the differences between one host's dopants. The array's shape matters. For 147 dopants in two shapes of cell, scaled to one concentration, r²SCAN's change of gap differed by a median of 0.012 eV (28% of it), and for one in ten by over 0.04 eV, or more than its own size. The edges are the host's own, at Γ and at Γ, and each is the mean of any states that the dopant splits, at one k-point of the cell. Its own states, a split-off one or another valley may lie further into the gap."], "members": [{"member": "1.39% of the N sites (6.1×10²⁰ cm⁻³)", "r²SCAN": 0.014, "TASK": 0.003, "LAK": 0.015}, {"member": "2.08% of the N sites (9.2×10²⁰ cm⁻³)", "HSE06": -0.063, "r²SCAN": 0.022, "TASK": 0.009, "LAK": 0.024}, {"member": "2.78% of the N sites (1.2×10²¹ cm⁻³)", "HSE06": -0.083, "r²SCAN": 0.025, "TASK": 0.0, "LAK": 0.026}, {"member": "6.25% of the N sites (2.7×10²¹ cm⁻³)", "note": "In HSE06, r²SCAN, TASK and LAK its carriers are neither clearly free nor clearly bound. In HSE06, r²SCAN, TASK and LAK a band edge isn't well defined."}], "agreement": {"margin": 0.01, "all methods": {"on_each_member's_sign": {"agree": 0, "disagree": 2, "too_close_to_tell": 1}, "on_each_pair's_order": {"agree": 0, "disagree": 0, "too_close_to_tell": 3}}, "TASK against r²SCAN": {"on_each_member's_sign": {"agree": 0, "disagree": 0, "too_close_to_tell": 3}, "on_each_pair's_order": {"agree": 0, "disagree": 0, "too_close_to_tell": 3}, "mean_difference": -0.0163, "mean_absolute_difference_as_percent_of_the_mean_size": 80.3, "mean_absolute_difference_in_changes_between_members_as_percent_of_their_mean_size": null}, "LAK against r²SCAN": {"on_each_member's_sign": {"agree": 3, "disagree": 0}, "on_each_pair's_order": {"agree": 1, "disagree": 0, "too_close_to_tell": 2}, "mean_difference": 0.00133, "mean_absolute_difference_as_percent_of_the_mean_size": 6.6, "mean_absolute_difference_in_changes_between_members_as_percent_of_their_mean_size": null}, "HSE06 against r²SCAN": {"on_each_member's_sign": {"agree": 0, "disagree": 2}, "on_each_pair's_order": {"agree": 0, "disagree": 0, "too_close_to_tell": 1}, "mean_difference": -0.0965, "mean_absolute_difference_as_percent_of_the_mean_size": 410.6, "mean_absolute_difference_in_changes_between_members_as_percent_of_their_mean_size": null}}}, {"quantity": "the change in the gap once the lattice is free, in eV", "methods_and_checks": ["Plane-wave PAW calculations in VASP 6.6.1 (our patched build) of ordered supercells with the undoped lattice, on r²SCAN's structures (with rVV10 in a layered host), with no spin–orbit coupling. Our own script unfolds their bands onto the host's. None of these functionals has the carriers' dynamical screening, which narrows a real doped crystal's gap, and only the hybrid has part of their exchange. The gap's narrowing by carriers missed our check: for Si in β-Ga₂O₃ and Zn in GaAs, HSE06 gave only about 12% of that inferred from measurements, and the meta-GGAs about 5%. For 11 isovalent dopants in tetrahedral hosts and In₂O₃, HSE06's change of gap, with the lattice free, always had the measured sign, and a median error of 0.02 eV, or 18% (15 to 34% in the meta-GGAs). It missed our check on the differences between one host's dopants. The array's shape matters. For 147 dopants in two shapes of cell, scaled to one concentration, r²SCAN's change of gap differed by a median of 0.012 eV (28% of it), and for one in ten by over 0.04 eV, or more than its own size. The edges are the host's own, at Γ and at Γ, and each is the mean of any states that the dopant splits, at one k-point of the cell. Its own states, a split-off one or another valley may lie further into the gap. To that is added the undoped host's change of gap, in r²SCAN, under the strain that would free the doped cell."], "members": [{"member": "1.39% of the N sites (6.1×10²⁰ cm⁻³)", "r²SCAN": -0.064, "TASK": -0.076, "LAK": -0.063}, {"member": "2.08% of the N sites (9.2×10²⁰ cm⁻³)", "HSE06": -0.18, "r²SCAN": -0.094, "TASK": -0.108, "LAK": -0.093}, {"member": "2.78% of the N sites (1.2×10²¹ cm⁻³)", "HSE06": -0.237, "r²SCAN": -0.129, "TASK": -0.153, "LAK": -0.128}, {"member": "6.25% of the N sites (2.7×10²¹ cm⁻³)", "note": "In HSE06, r²SCAN, TASK and LAK its carriers are neither clearly free nor clearly bound. In HSE06, r²SCAN, TASK and LAK a band edge isn't well defined."}], "agreement": {"margin": 0.01, "all methods": {"on_each_member's_sign": {"agree": 3, "disagree": 0}, "on_each_pair's_order": {"agree": 3, "disagree": 0}}, "TASK against r²SCAN": {"on_each_member's_sign": {"agree": 3, "disagree": 0}, "on_each_pair's_order": {"agree": 3, "disagree": 0}, "mean_difference": -0.0167, "mean_absolute_difference_as_percent_of_the_mean_size": 17.4, "mean_absolute_difference_in_changes_between_members_as_percent_of_their_mean_size": 18.5}, "LAK against r²SCAN": {"on_each_member's_sign": {"agree": 3, "disagree": 0}, "on_each_pair's_order": {"agree": 3, "disagree": 0}, "mean_difference": 0.001, "mean_absolute_difference_as_percent_of_the_mean_size": 1.0, "mean_absolute_difference_in_changes_between_members_as_percent_of_their_mean_size": 0.0}, "HSE06 against r²SCAN": {"on_each_member's_sign": {"agree": 2, "disagree": 0}, "on_each_pair's_order": {"agree": 1, "disagree": 0}, "mean_difference": -0.097, "mean_absolute_difference_as_percent_of_the_mean_size": 87.0, "mean_absolute_difference_in_changes_between_members_as_percent_of_their_mean_size": 62.9}}}, {"quantity": "the Fermi level's depth into the conduction band, in eV", "methods_and_checks": ["Plane-wave PAW calculations in VASP 6.6.1 (our patched build) of ordered supercells with the undoped lattice, on r²SCAN's structures (with rVV10 in a layered host), with no spin–orbit coupling. Our own script unfolds their bands onto the host's. The rise of the absorption edge, or of the Fermi level over the valence edge, missed our check: for 10 donors in oxides and GaN, HSE06's was always above the measured one, by a median of 0.24 eV, or 82%, and the meta-GGAs' by 0.23 to 0.29 eV. It had the right order in 39 of the 41 pairs of one lab's samples that differ by over 0.05 eV. Between two shapes of cell, for 120 donors and acceptors in r²SCAN, the dopant's effect on the Fermi level differed by a median of 0.006 eV (2% of its depth), and for one in ten by over 0.04 eV (9%). Its effect on the mass differed by under 4% of the mass for nine in ten."], "members": [{"member": "1.39% of the N sites (6.1×10²⁰ cm⁻³)", "r²SCAN": 0.96, "TASK": 0.936, "LAK": 0.921}, {"member": "2.08% of the N sites (9.2×10²⁰ cm⁻³)", "HSE06": 1.169, "r²SCAN": 1.158, "TASK": 1.141, "LAK": 1.119}, {"member": "2.78% of the N sites (1.2×10²¹ cm⁻³)", "HSE06": 1.342, "r²SCAN": 1.316, "TASK": 1.304, "LAK": 1.277}], "agreement": {"margin": 0.03, "all methods": {"on_each_member's_sign": {"agree": 3, "disagree": 0}, "on_each_pair's_order": {"agree": 3, "disagree": 0}}, "TASK against r²SCAN": {"on_each_member's_sign": {"agree": 3, "disagree": 0}, "on_each_pair's_order": {"agree": 3, "disagree": 0}, "mean_difference": -0.0177, "mean_absolute_difference_as_percent_of_the_mean_size": 1.5, "mean_absolute_difference_in_changes_between_members_as_percent_of_their_mean_size": 3.4}, "LAK against r²SCAN": {"on_each_member's_sign": {"agree": 3, "disagree": 0}, "on_each_pair's_order": {"agree": 3, "disagree": 0}, "mean_difference": -0.039, "mean_absolute_difference_as_percent_of_the_mean_size": 3.4, "mean_absolute_difference_in_changes_between_members_as_percent_of_their_mean_size": 0.0}, "HSE06 against r²SCAN": {"on_each_member's_sign": {"agree": 2, "disagree": 0}, "on_each_pair's_order": {"agree": 1, "disagree": 0}, "mean_difference": 0.0185, "mean_absolute_difference_as_percent_of_the_mean_size": 1.5, "mean_absolute_difference_in_changes_between_members_as_percent_of_their_mean_size": 9.5}}}, {"quantity": "the electrons' optical mass, in free electron masses", "methods_and_checks": ["Plane-wave PAW calculations in VASP 6.6.1 (our patched build) of ordered supercells with the undoped lattice, on r²SCAN's structures (with rVV10 in a layered host), with no spin–orbit coupling. Our own script unfolds their bands onto the host's. The masses missed our check against measured plasma energies: for 10 pairs of host and dopant, HSE06's median error was 32%, and the meta-GGAs' 19 to 34%. In HSE06, Mo in In₂O₃ got no mass, and counts as a miss. P in Ge was within 1%, Sn in In₂O₃ about 10% too light, C in GaAs 45% too heavy, and Nb in SrTiO₃ 65% too light. Two labs' masses for Al in ZnO themselves differ by a factor of 1.8. Between two shapes of cell, for 120 donors and acceptors in r²SCAN, the dopant's effect on the Fermi level differed by a median of 0.006 eV (2% of its depth), and for one in ten by over 0.04 eV (9%). Its effect on the mass differed by under 4% of the mass for nine in ten."], "members": [{"member": "1.39% of the N sites (6.1×10²⁰ cm⁻³)", "r²SCAN": 0.372, "TASK": 0.364, "LAK": 0.375}, {"member": "2.08% of the N sites (9.2×10²⁰ cm⁻³)", "HSE06": 0.402, "r²SCAN": 0.423, "TASK": 0.409, "LAK": 0.423}, {"member": "2.78% of the N sites (1.2×10²¹ cm⁻³)", "HSE06": 0.441, "r²SCAN": 0.467, "TASK": 0.449, "LAK": 0.465}], "agreement": {"margin": 0.04, "all methods": {"on_each_member's_sign": {"agree": 3, "disagree": 0}, "on_each_pair's_order": {"agree": 2, "disagree": 0, "too_close_to_tell": 1}}, "TASK against r²SCAN": {"on_each_member's_sign": {"agree": 3, "disagree": 0}, "on_each_pair's_order": {"agree": 2, "disagree": 0, "too_close_to_tell": 1}, "mean_difference": -0.0133, "mean_absolute_difference_as_percent_of_the_mean_size": 3.2, "mean_absolute_difference_in_changes_between_members_as_percent_of_their_mean_size": 10.5}, "LAK against r²SCAN": {"on_each_member's_sign": {"agree": 3, "disagree": 0}, "on_each_pair's_order": {"agree": 3, "disagree": 0}, "mean_difference": 0.000333, "mean_absolute_difference_as_percent_of_the_mean_size": 0.4, "mean_absolute_difference_in_changes_between_members_as_percent_of_their_mean_size": 5.3}, "HSE06 against r²SCAN": {"on_each_member's_sign": {"agree": 2, "disagree": 0}, "on_each_pair's_order": {"agree": 0, "disagree": 0, "too_close_to_tell": 1}, "mean_difference": -0.0235, "mean_absolute_difference_as_percent_of_the_mean_size": 5.3, "mean_absolute_difference_in_changes_between_members_as_percent_of_their_mean_size": 11.4}}}, {"quantity": "the electrons' optical mass over that of the undoped host's rigid bands with as many, less one, in %", "methods_and_checks": ["Plane-wave PAW calculations in VASP 6.6.1 (our patched build) of ordered supercells with the undoped lattice, on r²SCAN's structures (with rVV10 in a layered host), with no spin–orbit coupling. Our own script unfolds their bands onto the host's. Between two shapes of cell, for 120 donors and acceptors in r²SCAN, the dopant's effect on the Fermi level differed by a median of 0.006 eV (2% of its depth), and for one in ten by over 0.04 eV (9%). Its effect on the mass differed by under 4% of the mass for nine in ten."], "members": [{"member": "1.39% of the N sites (6.1×10²⁰ cm⁻³)", "r²SCAN": 1.0, "TASK": 1.0, "LAK": 1.0}, {"member": "2.08% of the N sites (9.2×10²⁰ cm⁻³)", "HSE06": -1.0, "r²SCAN": 1.0, "TASK": 1.0, "LAK": 1.0}, {"member": "2.78% of the N sites (1.2×10²¹ cm⁻³)", "HSE06": -1.0, "r²SCAN": 1.0, "TASK": 1.0, "LAK": 1.0}], "agreement": {"margin": 8.0, "all methods": {"on_each_member's_sign": {"agree": 0, "disagree": 0, "too_close_to_tell": 3}, "on_each_pair's_order": {"agree": 0, "disagree": 0, "too_close_to_tell": 3}}, "TASK against r²SCAN": {"on_each_member's_sign": {"agree": 0, "disagree": 0, "too_close_to_tell": 3}, "on_each_pair's_order": {"agree": 0, "disagree": 0, "too_close_to_tell": 3}, "mean_difference": 0.0, "mean_absolute_difference_as_percent_of_the_mean_size": null, "mean_absolute_difference_in_changes_between_members_as_percent_of_their_mean_size": null}, "LAK against r²SCAN": {"on_each_member's_sign": {"agree": 0, "disagree": 0, "too_close_to_tell": 3}, "on_each_pair's_order": {"agree": 0, "disagree": 0, "too_close_to_tell": 3}, "mean_difference": 0.0, "mean_absolute_difference_as_percent_of_the_mean_size": null, "mean_absolute_difference_in_changes_between_members_as_percent_of_their_mean_size": null}, "HSE06 against r²SCAN": {"on_each_member's_sign": {"agree": 0, "disagree": 0, "too_close_to_tell": 2}, "on_each_pair's_order": {"agree": 0, "disagree": 0, "too_close_to_tell": 1}, "mean_difference": -2.0, "mean_absolute_difference_as_percent_of_the_mean_size": null, "mean_absolute_difference_in_changes_between_members_as_percent_of_their_mean_size": null}}}, {"quantity": "the rise of the vertical absorption edge with electrons, at the undoped lattice, in eV", "methods_and_checks": ["Plane-wave PAW calculations in VASP 6.6.1 (our patched build) of ordered supercells with the undoped lattice, on r²SCAN's structures (with rVV10 in a layered host), with no spin–orbit coupling. Our own script unfolds their bands onto the host's. None of these functionals has the carriers' dynamical screening, which narrows a real doped crystal's gap, and only the hybrid has part of their exchange. The rise of the absorption edge, or of the Fermi level over the valence edge, missed our check: for 10 donors in oxides and GaN, HSE06's was always above the measured one, by a median of 0.24 eV, or 82%, and the meta-GGAs' by 0.23 to 0.29 eV. It had the right order in 39 of the 41 pairs of one lab's samples that differ by over 0.05 eV."], "members": [{"member": "1.39% of the N sites (6.1×10²⁰ cm⁻³)", "r²SCAN": 1.092, "TASK": 1.06, "LAK": 1.053}, {"member": "2.08% of the N sites (9.2×10²⁰ cm⁻³)", "HSE06": 1.267, "r²SCAN": 1.334, "TASK": 1.306, "LAK": 1.295}, {"member": "2.78% of the N sites (1.2×10²¹ cm⁻³)", "HSE06": 1.454, "r²SCAN": 1.527, "TASK": 1.494, "LAK": 1.487}], "agreement": {"margin": 0.03, "all methods": {"on_each_member's_sign": {"agree": 3, "disagree": 0}, "on_each_pair's_order": {"agree": 3, "disagree": 0}}, "TASK against r²SCAN": {"on_each_member's_sign": {"agree": 3, "disagree": 0}, "on_each_pair's_order": {"agree": 3, "disagree": 0}, "mean_difference": -0.031, "mean_absolute_difference_as_percent_of_the_mean_size": 2.4, "mean_absolute_difference_in_changes_between_members_as_percent_of_their_mean_size": 1.1}, "LAK against r²SCAN": {"on_each_member's_sign": {"agree": 3, "disagree": 0}, "on_each_pair's_order": {"agree": 3, "disagree": 0}, "mean_difference": -0.0393, "mean_absolute_difference_as_percent_of_the_mean_size": 3.0, "mean_absolute_difference_in_changes_between_members_as_percent_of_their_mean_size": 0.2}, "HSE06 against r²SCAN": {"on_each_member's_sign": {"agree": 2, "disagree": 0}, "on_each_pair's_order": {"agree": 1, "disagree": 0}, "mean_difference": -0.07, "mean_absolute_difference_as_percent_of_the_mean_size": 4.9, "mean_absolute_difference_in_changes_between_members_as_percent_of_their_mean_size": 3.1}}}, {"quantity": "the lattice's mean linear strain over the dopants' density, in Å³", "methods_and_checks": ["r²SCAN in VASP 6.6.1 (our patched build): the stress of an ordered supercell, relaxed at the undoped lattice, over the host's stiffness. Against measured lattices, for 17 dopants in Si, Ge, diamond, GaAs, GaSb and two oxides, the median error in the strain over the dopants' density was 0.25 Å³, or 9%, with every sign right, which passed our check. In those oxides, Nb's in SrTiO₃ was 1% too large, and Sn's in In₂O₃ 37% too small. It has no layered host."], "members": [{"member": "1.39% of the N sites (6.1×10²⁰ cm⁻³)", "r²SCAN": 5.89}, {"member": "2.08% of the N sites (9.2×10²⁰ cm⁻³)", "r²SCAN": 5.87}, {"member": "2.78% of the N sites (1.2×10²¹ cm⁻³)", "r²SCAN": 5.85}, {"member": "6.25% of the N sites (2.7×10²¹ cm⁻³)", "note": "In HSE06, r²SCAN, TASK and LAK its carriers are neither clearly free nor clearly bound. In HSE06, r²SCAN, TASK and LAK a band edge isn't well defined.", "r²SCAN": 5.22}]}]}